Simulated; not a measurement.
{"formula": "Cs3Cr2I9", "space_group": "R-3c", "property": "altermagnetism and spin splitting", "method": {"name": "r²SCAN+U+rVV10 (U = 1 eV on Cr)", "program": "dft", "known_error": "Its classing of a given order agreed with a second analysis for all 137 antiferromagnets in our tests, so it is as sure as the calculated order and structure."}, "notes": ["The values leave out spin–orbit coupling.", "The remaining notes are on the crystal's structure and ground state.", "A real form can lie above another if it is made at high pressure or temperature. DFT can also misrank two forms, as r²SCAN puts rutile above anatase, and hcp Co above bcc.", "In our tests on five chlorides and bromides, the gap in r²SCAN with a U was up to 1.5 eV too narrow.", "With spin–orbit coupling a gap in r²SCAN+U+rVV10 is usually too narrow, so it needn't be nearer the real one than the gap without.", "r²SCAN+U+rVV10 can choose the wrong magnetic order, or give one to a crystal that really has none."], "caution": "The crystal's structure or ground state is in some doubt; see the notes after the results.", "values": {"is_altermagnet": false, "largest_spin_moment_within_a_sphere_μB": 3.17, "best_other_order_less_best_altermagnet_meV_per_magnetic_atom": -8.1}, "structure": {"cell": {"a": 13.792, "c": 20.461}, "sites": [["Cs", "18e", 0.3392, 0, 0.25], ["Cr", "12c", 0, 0, 0.1628], ["I", "18e", 0.8428, 0, 0.25], ["I", "36f", -0.0017, 0.1649, 0.0921]], "relaxed_in": "r²SCAN+U+rVV10 (U = 1 eV on Cr)", "starting_structure": "a measured one from the Crystallography Open Database"}, "ground_state": {"method": "r²SCAN+U+rVV10", "program": "dft", "energy_above_hull_meV_per_atom": 16, "magnetic_order": "antiferromagnetic"}, "notes_on_the_results": {"notes": ["In the calculated order, spins are parallel out to 3.57 Å, and opposed in all of the Cr–Cr pairs at 6.66 Å and in all at 7.96 Å. The real crystal's pattern can be another.", "It isn't an altermagnet, since an inversion takes one spin's atoms to the other's, which makes the two spins' bands the same at every k-point. Of the orders that were searched, the best altermagnet lies 8.1 meV per Cr higher. That compares the best order of each sort on the structure and k-points of the search's rougher runs, and so leaves out what each gains by relaxing.", "The remaining notes are on the crystal's structure and ground state.", "Its volume ends 6% smaller than in the measured structure from which it began, which is beyond the usual error.", "The crystal lies 16 meV per atom above another structure of this formula, a measured one (COD 1530275) in space group P6_3/mmc.", "The ground state's band edges weren't searched for again with spin–orbit coupling, so its gap with that may be too wide."]}}